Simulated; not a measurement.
{"step": "SiH2Cl2* → SiHCl2* + H*", "face": "Cu(111)", "about": "Part of a network of reactions for the thermal atomic layer deposition of Cu on itself. The slab was cut from the crystal at rev-vdW-DF2's lattice (a = 3.608 Å), and is 6.2 Å thick, with its lowest 50% of atoms held. In rev-vdW-DF2's tests of this slab with Cl, CO and an adatom, a finer k-mesh than the energies' moved an energy of adsorption by up to 0.02 eV (1.4%), a wider cell (where the site was the same) by 0.03 eV (2.2%), and more held layers by 0.04 eV (3.0%), where the percentages are of those energies' mean size.", "method": "Plane-wave PAW DFT in our DFT code. rev-vdW-DF2 made the structures and vibrations, from starts that learned potentials proposed, and r²SCAN+rVV10, optB88-vdW and RPBE are single points on those structures. optB88-vdW is close kin to rev-vdW-DF2, so their agreement shows little, and RPBE has no dispersion, so it binds large fragments too weakly. A star marks what is adsorbed. Each fragment is alone in its cell on a clean face, where a film that grows is crowded and rough. Energies are electronic, with no zero-point energy unless they say so. The slab is Cu64, with its lowest 32 atoms held, in a cell of 0.90 nm² by 22.5 Å, with a dipole correction. Its k-mesh is 2×2 shifted for structures and 4×4 shifted for energies, which are extrapolated from a Gaussian smearing of 0.2 eV. Each energy had a search for lower electronic states. rev-vdW-DF2's also tested for a magnet, and the other methods have spin only where it found one. Wavenumbers are with the slab held still, so by the reduced mass the stretch of a bond to one of its atoms is too low, by up to about half where that atom is much the lighter. Reactants and products are each at their lowest found, and apart, from runs that aren't among those timed here. For a metal complex that any cycle doses, a whole silane, H2, O2, O3 and N2O, that is only among the forms in which it lands from the gas. Free molecules and solids were relaxed in rev-vdW-DF2 too, in cells and meshes of their own, and each method has one cutoff for them and the slab. Atoms count as bonded within 1.22 times the sum of their covalent radii plus 0.1 Å, and hollows of different stacking aren't told apart.", "search": "The learned potential PET-MAD began 18 scans and 40 guesses with the bonds half made, and refined the lowest, which it also tried at 24 other places. Another learned potential climbed from 32 copies of the lowest tops. DFT tried 3 of the lowest paths, and a lower one may exist. Moves between sites and conformers are taken to be faster than the step. One calculator jumped between all these structures, which is the likely cause of any warning on its trajectory's energy.", "known_errors": ["Against 15 barriers of small molecules on Ru, Rh, Ir and NiAl, derived from measurements (three are those of functionals that match molecular beams, one of them RPBE), the mean absolute error was 0.41 eV (46% of the mean size) in rev-vdW-DF2, 0.50 (55%) in r²SCAN+rVV10, 0.35 (39%) in optB88-vdW and 0.16 (18%) in RPBE. On average rev-vdW-DF2 put the 7 from the gas 0.56 eV (77%) too low, the 5 splittings on the surface 0.29 eV (31%) too low and the 3 recombinations 0.28 eV (22%) too high. In rev-vdW-DF2, 29 differences between them of over 0.2 eV (0.87 on average) were 58% off, and 86% had the right sign. So rev-vdW-DF2 missed our pass mark (0.2 eV and 25%, with differences under 50% off and 85% right in sign). RPBE met it. Trends between faces are barely tested. No measured case had a halogen, a precursor or a large ligand, or was on Mo or a silicide.", "A random 162 steps were searched again on PET-MAD alone, about three times as hard and from another seed. In rev-vdW-DF2 its top was over 0.1 eV lower (about 14% of a typical barrier) in 24, and that much higher in 11. Only 10 of the lower ones were converged saddles that lead to the products, and those were at most 0.5 eV lower.", "As a test of the program alone, VASP made r²SCAN+rVV10 single points on the same structures for 1099 steps of smaller fragments without spin. Its barriers differed from our DFT code's by a mean 0.004 eV (0.6% of their mean size), and by at most 0.03."], "outcome": "The top is a saddle that was converged on DFT's forces, with a negative curvature along its mode. DFT relaxations from its two sides gave the structures before and after it. Those could stop at 0.05 eV/Å, so either may be a shelf and no true minimum.", "top_above_the_reactants_eV": {"rev-vdW-DF2": 0.03, "r²SCAN+rVV10": 0.03, "optB88-vdW": 0.05, "RPBE": 0.05, "range": "0.02 eV, of values near zero (0.02 eV without RPBE)"}, "top_above_the_free_molecule_eV": {"rev-vdW-DF2": -0.41, "r²SCAN+rVV10": -0.83, "optB88-vdW": -0.31, "RPBE": 0.51, "range": "1.34 eV, 260% of their mean size (0.52 eV without RPBE)", "signs": "differ, but only by RPBE's"}, "reaction_energy_eV": {"rev-vdW-DF2": -0.4, "r²SCAN+rVV10": -0.42, "optB88-vdW": -0.41, "RPBE": -0.43, "range": "0.03 eV, 7% of their mean size (0.02 eV without RPBE)", "signs": "agree"}, "rates": {"about": "By transition-state theory, at kT/h over the highest in free energy of the top and the two sides, with no tunnelling, diffusion or count of equivalent paths. Where two fragments meet, a constant is per site, and is to be multiplied by both coverages. The adsorbate's atoms vibrate harmonically on a rigid slab, with imaginary modes and those under 50 cm⁻¹ raised to that, which understates the entropy of what is loosely bound.", "°C": [200, 300, 400], "forward": {"rev-vdW-DF2_zero_point_change_to_the_top_eV": -0.06, "rev-vdW-DF2_prefactor_over_the_top_at_300_°C_per_s": "7.9e+12", "log10_rate_constant_per_s": {"rev-vdW-DF2": [13.0, 13.1, 13.1], "r²SCAN+rVV10": [13.0, 13.1, 13.1], "optB88-vdW": [13.0, 13.0, 13.1], "RPBE": [12.9, 13.0, 13.0], "range": [0.1, 0.1, 0.1], "range_without_RPBE": [0.0, 0.1, 0.0]}}, "backward": {"rev-vdW-DF2_zero_point_change_to_the_top_eV": -0.04, "rev-vdW-DF2_prefactor_over_the_top_at_300_°C_per_s": "6.9e+12", "log10_rate_constant_per_s": {"rev-vdW-DF2": [8.5, 9.4, 10.0], "r²SCAN+rVV10": [8.3, 9.2, 9.8], "optB88-vdW": [8.4, 9.2, 9.8], "RPBE": [8.1, 9.0, 9.6], "range": [0.4, 0.4, 0.4], "range_without_RPBE": [0.2, 0.2, 0.2]}}, "from_the_gas": {"about": "Of an ideal gas that is trapped at every collision, and then either leaves or takes this step, on 15 sites a nm².", "collisions_per_site_and_s_at_10_Pa": [8000.0, 7300.0, 6700.0], "log10_chance_per_collision": {"rev-vdW-DF2": [0.0, -0.1, -0.2], "r²SCAN+rVV10": [0.0, 0.0, 0.0], "optB88-vdW": [-0.2, -0.4, -0.7], "RPBE": [-8.4, -7.5, -6.7], "range": [8.4, 7.5, 6.7], "range_without_RPBE": [0.2, 0.4, 0.7]}}}, "in_rev-vdW-DF2": {"apart": {"SiH2Cl2*": "Si to 2 Cu; H to 1 Cu (×2)", "SiHCl2*": "Si to 2 Cu; H to 1 Cu", "H*": "H to 3 Cu"}, "along_the_path": {"before": {"eV_against_the_top_on_the_structures_mesh": -0.05, "parting_Si2–H3_Å": 1.65, "bonded": "Si to 2 Cu; H to 1 Cu (×2)"}, "top": {"eV_against_the_top_on_the_structures_mesh": 0.0, "parting_Si2–H3_Å": 1.94, "bonded": "Si to 2 Cu; H to 1 Cu (×2)"}, "after": {"eV_against_the_top_on_the_structures_mesh": -0.36, "parting_Si2–H3_Å": 3.01, "bonded": "Si to 3 Cu; H to 3 Cu; H to 1 Cu"}}, "at_the_top": {"bonds_to_the_slab_Å": {"Si2–Cu(s)": [2.28, 2.38], "H3–Cu(s)": [1.58], "H4–Cu(s)": [1.71]}, "own_bonds_Å": {"Cl1–Si2": 2.09, "Si2–H4": 1.62, "Si2–Cl5": 2.08}, "bader_charge_e": -0.21, "bader_charges_e": {"Cl1": -0.72, "Si2": 2.0, "H3": -0.25, "H4": -0.52, "Cl5": -0.73}, "work_function_eV": {"clean": 5.02, "with_it": 5.16}, "d_band_centre_of_the_bonded_atoms_when_clean_eV": -2.44, "largest_move_of_a_slab_atom_Å": 0.11, "wavenumbers_cm-1": "527i 20 57 69 81 109 220 257 400 482 512 614 1075 1434 1530", "structure_Å": "Cl1 0.00 0.00 3.07; Si2 -0.10 -1.77 1.96; H3 1.75 -1.63 1.41; H4 -1.71 -1.86 1.80; Cl5 0.20 -3.36 3.26; Cu(s) -1.58 -1.83 0.10; Cu(s) 1.06 -1.82 0.00"}}, "notes": ["In RPBE the reactant lies above the free molecule at this structure, so that method's rates here mean little."], "run_times": ["a search for a fragment's poses with the learned potential PET-MAD (69 atoms): 461 s on 16 vCPUs (AMD EPYC).", "a search for a step's saddles with the learned potential PET-MAD (69 atoms): 1,013 s on 16 vCPUs (AMD EPYC).", "rev-vdW-DF2 search for a saddle and its ends in our DFT code, with the learned potential PET-MAD choosing the steps, 2 runs (69 atoms): 409 to 436 s each on 16 vCPUs (AMD EPYC, Intel Xeon).", "rev-vdW-DF2 relaxation of a slab in our DFT code (64 atoms): 33 s on 16 vCPUs (AMD EPYC).", "rev-vdW-DF2 single point on a slab in our DFT code, with a search for lower electronic states, 3 runs (64 to 69 atoms): 61 to 1,037 s each on 16 vCPUs (AMD EPYC, Intel Xeon).", "r²SCAN+rVV10 single point on a slab in our DFT code, with a search for lower electronic states, 2 runs (64 to 69 atoms): 156 to 200 s each on 16 vCPUs (AMD EPYC).", "optB88-vdW single point on a slab in our DFT code, with a search for lower electronic states, 2 runs (64 to 69 atoms): 51 to 192 s each on 16 vCPUs (AMD EPYC, Intel Xeon).", "RPBE single point on a slab in our DFT code, with a search for lower electronic states, 2 runs (64 to 69 atoms): 42 to 44 s each on 16 vCPUs (AMD EPYC).", "searches for saddles and their ends with a learned potential, and not DFT (69 atoms): 13 s on one shared H100.", "rev-vdW-DF2 force constants of an adsorbate by finite differences in our DFT code (69 atoms): 707 s on 16 vCPUs (Intel Xeon)."]}